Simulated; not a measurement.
{"formula": "Ag2Co(C4HO4N3)2·3H2O", "space_group": "P-1", "property": "a calculation that gave no result", "of": {"calculation": "the peeling of one layer"}, "method": {"name": "the peeling of one layer, for the crystal as relaxed in r²SCAN+rVV10", "program": "The DFT code for the ground state"}, "notes": ["The remaining notes are on the crystal's structure and ground state.", "Without a U, the gap in r²SCAN+rVV10 of a compound with moments on an open d shell can be several times too narrow.", "r²SCAN+rVV10 can choose the wrong magnetic order, or give one to a crystal that really has none."], "caution": "Some of these results are doubtful; see the notes after them.", "structure": {"cell": {"a": 6.119, "b": 8.637, "c": 14.129, "alpha": 75.15, "beta": 90.24, "gamma": 89.2}, "sites": [["Ag", "2i", 0.123, 0.0676, 0.3946], ["Ag", "2i", 0.2012, 0.4886, 0.7599], ["Co", "2i", 0.0353, 0.9447, 0.1439], ["C", "2i", 0.167, 0.2711, 0.0701], ["C", "2i", 0.1835, 0.2451, 0.1766], ["C", "2i", 0.2093, 0.3989, 0.9905], ["C", "2i", 0.2847, 0.5604, 0.9883], ["C", "2i", 0.3704, 0.4783, 0.3868], ["C", "2i", 0.3815, 0.1602, 0.5866], ["C", "2i", 0.4652, 0.7845, 0.4959], ["C", "2i", 0.4723, 0.6548, 0.5787], ["O", "2i", 0.0328, 0.755, 0.2655], ["O", "2i", 0.1359, 0.1057, 0.2257], ["O", "2i", 0.1883, 0.4755, 0.4352], ["O", "2i", 0.1997, 0.2367, 0.5802], ["O", "2i", 0.2389, 0.3583, 0.2123], ["O", "2i", 0.2889, 0.9852, 0.8297], ["O", "2i", 0.3124, 0.6615, 0.911], ["O", "2i", 0.3221, 0.5873, 0.0741], ["O", "2i", 0.3503, 0.8813, 0.1122], ["O", "2i", 0.4105, 0.5906, 0.3156], ["O", "2i", 0.4384, 0.0439, 0.6546], ["N", "2i", 0.0867, 0.2026, 0.9381], ["N", "2i", 0.0893, 0.153, 0.0348], ["N", "2i", 0.1596, 0.3511, 0.9095], ["N", "2i", 0.1696, 0.7866, 0.5795], ["N", "2i", 0.2749, 0.8617, 0.4991], ["N", "2i", 0.2856, 0.6614, 0.6282], ["H", "2i", 0.0446, 0.2355, 0.6745], ["H", "2i", 0.1767, 0.7028, 0.2856], ["H", "2i", 0.1826, 0.3763, 0.4949], ["H", "2i", 0.2878, 0.4869, 0.1369], ["H", "2i", 0.306, 0.8698, 0.859], ["H", "2i", 0.3318, 1.0053, 0.7585], ["H", "2i", 0.3761, 0.7748, 0.1032], ["H", "2i", 0.4868, 0.9242, 0.1313]], "relaxed_in": "r²SCAN+rVV10", "starting_structure": "a measured one from the Crystallography Open Database"}, "ground_state": {"method": "r²SCAN+rVV10", "program": "dft", "energy_above_hull_meV_per_atom": 182, "magnetic_order": "antiferromagnetic"}, "notes_on_the_results": {"notes": ["Those differ slightly, which adds to the error of any difference between the runs, and can by itself fail a check.", "One of the crystal's layers was to be taken out into vacuum, but the free layer's band gap or moments differ so much from the crystal's that its magnetic electrons may have settled in another state, so the two energies aren't compared."]}, "run_times": {"this_calculation": ["r²SCAN+rVV10 single point, 2 runs (72 atoms, spin-polarised): 64 s (30 k-points) and 70 s (6 k-points, cell with vacuum) on 16 vCPUs (AMD EPYC).", "r²SCAN+rVV10 single point (72 atoms, 6 k-points, spin-polarised, cell with vacuum): 12 min on 32 vCPUs (Intel Xeon).", "Together these used 7.1 vCPU-hours."]}}